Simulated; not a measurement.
{"formula": "Ca3AuN", "space_group": "Pm-3m", "property": "electron–phonon coupling and superconductivity", "method": {"name": "An attempt at harmonic phonons and their coupling to the electrons by linear response in r²SCAN, without spin–orbit coupling", "program": "dft", "known_error": "In our tests, several metals that have been made had an imaginary phonon in PBEsol, and of the 48 that didn't, three had one in r²SCAN."}, "structure": {"cell": {"a": 4.804}, "sites": [["Ca", "3c", 0, 0.5, 0.5], ["Au", "1a", 0, 0, 0], ["N", "1b", 0.5, 0.5, 0.5]], "relaxed_in": "r²SCAN", "starting_structure": "a measured one from the Crystallography Open Database"}, "values": {"electron_phonon_coupling_lambda": null, "superconducting_temperature_K": null}, "ground_state": {"method": "r²SCAN", "program": "dft", "energy_above_hull_meV_per_atom": 34, "magnetic_order": "none"}, "notes_on_the_results": {"notes": ["No value is given. In r²SCAN it has an imaginary harmonic phonon, of 4.5i meV at q = (0.5, 0.5, 0.5) in the reciprocal axes of the cell that is given. The crystal may distort, or be held by its atoms' own motion, or the functional may be wrong. A mode this small can also come from too few k-points. Over the three modes of that frequency, Ca has 100% of the atoms' mean square displacement. Of the mean square motion between Ca and its nearest neighbours (N), nearly all is across the bonds. There were 2 runs, in which the phonons' mesh, the k-points and the Fermi surface's mesh stood for supercells of the following widths. At 14, 29 and 86 Å, some phonons came out imaginary between the calculated wavevectors. At 17, 33 and 100 Å, a calculated phonon was imaginary, at 4.5i meV. Spin–orbit coupling is left out, which may matter with Au.", "The remaining notes are on the crystal's structure and ground state.", "Spin–orbit coupling takes the ground state's density of states at the Fermi level from 0.49 to 0.38 per eV per atom."]}, "run_times": {"this_property": ["r²SCAN single point, 2 runs (5 atoms): 5 s (5×5×5 k-mesh) and 12 s (864 k-points) on 4 vCPUs (Intel Xeon).", "r²SCAN relaxation (5 atoms, 500 k-points, 3 steps): 12 s on 4 vCPUs (Intel Xeon).", "r²SCAN DFPT electron–phonon coupling with its ground state, Boltzmann resistivity and Eliashberg equations, completed despite an imaginary phonon (5 atoms, 6×6×6 k-mesh, 3×3×3 q-mesh, 18×18×18 fine k- and q-mesh): 5.2 min on 16 vCPUs (Intel Xeon).", "r²SCAN DFPT electron–phonon coupling with its ground state, Boltzmann resistivity and Eliashberg equations, stopped early after an imaginary phonon (5 atoms, 256 k-points, 32-point q-mesh): 77 s on 16 vCPUs (Intel Xeon).", "Together these used 1.8 vCPU-hours."]}}